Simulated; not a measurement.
{"step": "the O vacancy + H₂ → 2 H on its cations", "site": "a vacancy of O", "place": "0.7 Å into the amorphous InGa₃Zn₂O₈ from interface 2, amorphous InGa₃Zn₂O₈ over amorphous HfO₂", "stack": "amorphous HfO₂ on amorphous InGa₃Zn₂O₈", "series": ["the reactions of one O vacancy (at O238, a vacancy of O) in a stack of amorphous HfO₂ on amorphous InGa₃Zn₂O₈, by the reagent", "the step the O vacancy + H₂ → 2 H on its cations, at the O vacancy of amorphous InGa₃Zn₂O₈ in a stack of amorphous HfO₂ on amorphous InGa₃Zn₂O₈, by its depth at interface 2, amorphous InGa₃Zn₂O₈ over amorphous HfO₂", "the O vacancy + H₂ → 2 H on its cations, at the vacancy that O238 leaves in a stack of amorphous HfO₂ on amorphous InGa₃Zn₂O₈, and in stacks made from the same glass, by the channel's share of In among In and Ga"], "model": "The clean cell has 260 atoms and is 11.0 × 11.0 Å in the plane. It repeats 14 Å of amorphous InGa₃Zn₂O₈ and 12 Å of amorphous HfO₂, with no vacuum. The periodic stack has 14 Å of amorphous InGa₃Zn₂O₈ and 12 Å of amorphous HfO₂, with two abrupt interfaces and no hydrogen. Both glasses were melted and quenched together, with walls to keep their cations from mixing, on the learned potential NEP89, and then annealed on the learned potential PET-MAD, while a restraint kept the layers from polarising along the normal. This one was chosen from 8 that r²SCAN relaxed, by their energies, gaps, built-in fields and odd coordinations. It was quenched as InGaZnO₄, and Ga then replaced half of the In, evenly in depth and on the sites with fewer neighbours. r²SCAN aged it by keeping whichever of 601 local disturbances lowered it, and relaxed its atoms and its period at a fixed area. The glass rearranged on that replacement, with atoms moving by up to 2.3 Å, so a site may have other neighbours than in the InGaZnO₄ stack. It is one model of many possible local structures.", "method": "Plane-wave PAW DFT in our DFT code, with waves that fade out about a cutoff of 510 eV and end at 561, the one k-point (¼, ¼, ¼) and 0.01 eV of Gaussian smearing. A model of springs sketched routes for this step, with its possible partners and the sides from which they meet. PET-MAD and another learned potential followed those, and proposed 3 routes. The meta-GGA r²SCAN took a single point at each one's top, and relaxed the ends of each, with all atoms free in a fixed lattice. It ran a climbing-image nudged elastic band of five inner images on 3 of them, and the one with about the lowest top is given, with a preference for the named bonds and for low ends. The values in the screened hybrid HSE06, the double range-separated hybrid HISS, r²SCAN+rVV10 and the GGA RPBE are single points on r²SCAN's structures. The periodic images of each stage's fitted dipole are removed by this study's own model of layered dielectrics. Every functional's start, top and end were solved with a search for lower electronic states. This is one step at one site of one model, and another mechanism can be lower. The energies have no vibrations, tunnelling or temperature.", "known_errors": "Against 10 measured activation energies of H₂'s reaction with dangling bonds and of the H's loss, with zero-point terms, HSE06 was 0.35 eV off on average (16% of their size). That missed our marks, but beat predicting no change between like cases. The others' mean misses were: HISS 0.36 eV (17%), r²SCAN 0.39 eV (18%). At the Si and Ge of a channel, its barriers counted from H₂ in the gas were on average 0.33 eV too low (21%), and its energies to free an H atom 0.48 eV too high (18%). Some of the measured barriers count from H₂ dissolved in the oxide, which could move that first error by 0.1 eV (6%) either way. Those are all in Si, SiGe, SiC or SiO₂, and no other material's, passivant's or step's energy was checked. In 162 cases drawn at random, a wider search from another seed found a top over 0.1 eV lower in r²SCAN for 11, by up to 1.05 eV (65% of its barrier). In 124 cases, VASP's r²SCAN barrier on the same structures differed by 0.01 eV on average (0.9%). A site alone was relaxed once from the clean stack's structure, with no search for lower forms. ", "notes": ["In r²SCAN an atom over 5 Å away moves by over 0.4 Å between the ends, so the energies may include a change in the stack itself.", "The hybrids' values are single points on r²SCAN's path.", "In HSE06, HISS, r²SCAN, r²SCAN+rVV10 and RPBE the start has two electrons in the stack's own bands, or on atoms further from the site. Its energy then may depend on this thin cell, so no barrier or reaction energy uses it.", "In HSE06, HISS, r²SCAN, r²SCAN+rVV10 and RPBE the top has an electron in the stack's own bands, or on atoms further from the site. Its energy then may depend on this thin cell, so no barrier or reaction energy uses it."], "conventions": "The reaction energy is the end's less the start's. Each is this route's own local minimum, with the reactants or the products side by side, and their lowest form can lie well under it. Atoms keep their numbers in the clean stack, but for added ones and the site's own H, which follow those, and z runs across the layers. Each near atom is given in one periodic image, so a bond may cross the cell's edge. An IAO charge is an atom's charge in our DFT code's intrinsic atomic orbitals.", "bonds_in_r²SCAN": {"broken": ["Ga14–O121", "Ga35–O62", "Ga36–O102", "Zn49–O215", "Zn52–O124", "Zn52–O220", "Hf149–H262", "H261–H262"], "formed": ["Ga14–O115", "Ga19–O121", "In32–O233", "Ga35–H262", "In38–O62", "Ga40–O123", "Zn46–H261", "Zn49–O98", "Zn52–O96", "Hf149–H261"]}, "eV over the neutral site alone and H₂ in the gas": {"end": {"HSE06": -0.57, "HISS": -0.88, "r²SCAN": -0.66, "r²SCAN+rVV10": -0.76, "RPBE": 0.15}}, "paths": {"r²SCAN": {"distance_along_it_angstrom": [0.0, 1.24, 2.31, 3.03, 3.79, 4.7, 5.25], "uncorrected_energy_eV": [0.0, 0.18, 0.57, -0.13, -0.97, -1.16, -1.23], "lengths_angstrom": {"Ga14–O115": [3.05, 2.39, 2.22, 2.2, 2.18, 2.14, 2.15], "Ga14–O121": [2.07, 2.8, 2.95, 2.96, 2.98, 3.05, 3.06], "Ga19–O121": [2.94, 2.47, 2.33, 2.32, 2.31, 2.25, 2.24], "In32–O233": [3.01, 2.81, 2.46, 2.39, 2.38, 2.38, 2.35], "Ga35–O62": [1.87, 1.88, 2.07, 2.27, 2.31, 2.42, 2.53], "Ga35–H261": [2.92, 3.05, 3.06, 2.97, 3.37, 3.35, 3.35], "Ga35–H262": [2.84, 2.7, 2.34, 1.72, 1.55, 1.54, 1.54], "Ga36–O102": [2.17, 2.24, 2.29, 2.29, 2.41, 2.62, 2.7], "In38–O62": [3.26, 3.09, 2.49, 2.27, 2.24, 2.22, 2.21], "Ga40–O123": [2.95, 2.61, 2.24, 2.2, 2.16, 2.14, 2.12], "Zn46–H261": [2.26, 2.39, 2.32, 1.97, 1.64, 1.6, 1.59], "Zn49–O98": [3.25, 3.24, 3.13, 3.03, 2.91, 2.28, 2.07], "Zn49–O215": [2.09, 2.11, 2.16, 2.23, 2.35, 3.11, 3.41], "Zn52–O96": [2.31, 2.24, 2.15, 2.16, 2.21, 2.09, 2.0], "Zn52–O124": [2.13, 2.08, 2.1, 2.13, 2.13, 2.3, 2.59], "Zn52–O220": [2.26, 2.34, 2.51, 2.58, 2.67, 2.96, 3.15], "Hf149–H261": [2.33, 2.29, 2.16, 1.99, 1.98, 1.98, 1.98], "Hf149–H262": [2.17, 2.19, 2.29, 2.4, 2.53, 2.57, 2.58], "H261–H262": [0.76, 0.75, 0.78, 1.27, 1.97, 2.15, 2.16]}}}, "hydrogen's_vibrations_in_r²SCAN": {"moving_atoms_with_all_others_held": ["H261", "H262"], "harmonic_modes_per_cm": {"start": [342, 427, 645, 751, 1121, 4055], "top": [310, 415, 563, 909, 975, 3498], "end": [513, 710, 818, 996, 1867, 1978]}, "note": "The top's unstable mode needs atoms that are held here, so it isn't among these, and the top's zero-point term keeps a mode too many.", "zero_point_energy_to_add_eV": {"barrier": {"H": -0.042, "D": -0.029}, "reverse_barrier": {"H": -0.013, "D": -0.009}, "reaction_energy": {"H": -0.028, "D": -0.02}}}, "electrons_in_HSE06": {"gap of amorphous InGa₃Zn₂O₈, eV": 2.86, "start": {"iao_charges": {"H261": 0.03, "H262": 0.02, "Ga35": 1.02, "Zn46": 1.43, "Hf149": 1.5}}, "top": {"iao_charges": {"H261": -0.01, "H262": 0.02, "Ga35": 0.72, "Zn46": 1.45, "Hf149": 1.47}, "hirshfeld_spins": {"Ga35": 0.27, "O62": 0.07, "H262": 0.06, "O103": 0.05}}, "end": {"iao_charges": {"H261": -0.43, "H262": -0.18, "Ga35": 0.79, "Zn46": 1.43, "Hf149": 1.44}, "localised orbitals over the valence edge of amorphous InGa₃Zn₂O₈": [{"eV": 0.3, "spin": "both", "filling": 1.0, "largest_shares": {"H261": 0.24, "O81": 0.13, "Zn46": 0.09, "O207": 0.06}}]}}, "ends_in_r²SCAN": {"start": [{"atom": "H261", "bonds_angstrom": {"H262": 0.761}}, {"atom": "H262", "bonds_angstrom": {"H261": 0.761, "Hf149": 2.175}, "bond_angles_degrees": [92.1]}, {"atom": "Ga35", "bonds_angstrom": {"O234": 1.806, "O62": 1.874, "O134": 1.886, "O103": 1.904}, "bond_angles_degrees": [88.7, 103.0, 108.8, 111.6, 117.3, 127.2]}, {"atom": "Zn46", "bonds_angstrom": {"O96": 1.911, "O99": 1.934, "O81": 1.975}, "bond_angles_degrees": [105.2, 119.1, 135.5]}, {"atom": "Hf149", "bonds_angstrom": {"O183": 1.958, "O244": 2.016, "O108": 2.075, "O207": 2.087, "O256": 2.137, "H262": 2.175}}], "end": [{"atom": "H261", "bonds_angstrom": {"Zn46": 1.591, "Hf149": 1.98}, "bond_angles_degrees": [132.2]}, {"atom": "H262", "bonds_angstrom": {"Ga35": 1.538}}, {"atom": "Ga35", "bonds_angstrom": {"H262": 1.538, "O234": 1.832, "O134": 1.915, "O103": 1.979}, "bond_angles_degrees": [88.5, 95.4, 99.9, 109.1, 126.8, 127.8]}, {"atom": "Zn46", "bonds_angstrom": {"H261": 1.591, "O96": 1.949, "O99": 2.045, "O81": 2.073}, "bond_angles_degrees": [82.2, 90.9, 98.4, 100.1, 143.9, 160.4]}, {"atom": "Hf149", "bonds_angstrom": {"H261": 1.98, "O183": 2.007, "O207": 2.059, "O244": 2.071, "O108": 2.102, "O256": 2.116}}]}, "near_atoms_in_r²SCAN_angstrom": {"start": {"H262": [0.42, 0.31, -0.27], "H261": [-0.29, 0.5, -0.08], "Hf149": [-0.22, -0.41, -2.22], "Ga35": [0.36, -1.67, 1.76], "Zn46": [0.78, 2.35, 0.65], "O81": [-0.9, 1.71, 1.48], "O256": [1.81, 0.03, -1.72], "O62": [-0.37, -2.13, 0.1], "O207": [-2.17, -0.92, -1.68], "O103": [1.55, -0.24, 2.15], "Ga31": [-2.25, -1.84, -0.09], "Zn54": [0.01, 0.83, 3.12], "Ga27": [-2.73, 1.02, 1.5], "O108": [-0.95, 1.48, -2.65], "O234": [-0.77, -1.0, 3.0], "O99": [1.31, 2.91, -1.13], "Zn50": [3.21, 0.66, 1.07], "O244": [0.21, -2.32, -2.69], "O186": [2.3, -2.89, -0.6], "O96": [2.39, 2.33, 1.67], "O230": [3.61, -1.23, 0.73], "Hf150": [-2.84, 1.96, -1.95], "O74": [-1.76, 3.61, -1.16], "O134": [1.13, -3.29, 2.34], "O183": [0.05, -0.29, -4.16], "Zn43": [-1.58, 3.49, 2.09], "Zn44": [3.02, -3.28, 1.18], "O203": [-2.11, -3.3, 2.32], "O233": [-3.34, -3.3, 0.05], "In38": [-0.52, -4.75, 2.04], "Zn49": [2.05, 4.21, 2.3], "O228": [0.14, 4.36, 2.78], "O98": [0.27, -5.19, 0.11], "Ga40": [1.63, -3.3, 4.15], "In32": [-5.32, -1.35, 1.22], "Zn52": [4.0, 2.48, 3.32], "O124": [3.91, 0.65, 4.4], "O215": [2.59, 3.5, 4.2], "O123": [-0.92, -4.78, 4.28], "Ga36": [-4.12, 3.82, 3.16], "O102": [5.03, 3.6, 2.03], "Ga14": [3.05, 0.38, 6.22], "O220": [-5.04, 2.75, 4.42], "O121": [1.9, -0.77, 7.5], "O115": [5.28, 2.23, 7.16], "Ga19": [0.73, -1.44, 10.12]}, "top, those over 0.1 Å from the start": {"H262": [0.0, 0.0, 0.0], "H261": [-0.46, 0.55, -0.32], "Ga35": [0.51, -1.61, 1.62], "Zn46": [0.84, 2.25, 0.58], "O81": [-0.81, 1.78, 1.52], "O62": [-0.56, -2.66, 0.19], "O207": [-2.08, -0.91, -1.62], "O103": [1.73, -0.19, 2.34], "Ga27": [-2.63, 1.05, 1.51], "O234": [-0.63, -1.13, 3.0], "O99": [1.31, 2.82, -1.18], "Zn50": [3.25, 0.58, 1.12], "Zn43": [-1.49, 3.57, 2.13], "O203": [-2.2, -3.38, 2.41], "O233": [-3.65, -3.07, 0.24], "In38": [-0.52, -4.59, 1.76], "O228": [0.15, 4.58, 2.78], "O98": [0.36, -5.4, -0.03], "Ga40": [1.37, -3.39, 4.15], "In32": [-5.27, -1.48, 1.19], "Zn52": [3.9, 2.48, 3.19], "O124": [4.01, 0.73, 4.34], "O123": [-0.61, -4.41, 4.31], "Ga36": [-4.02, 3.83, 3.2], "Ga14": [3.41, 0.81, 6.18], "O220": [-4.91, 2.72, 4.4], "O121": [1.74, -0.82, 7.98], "O115": [5.07, 2.06, 6.97], "Ga19": [0.8, -1.35, 10.05]}, "end, those over 0.1 Å from the start": {"H262": [0.61, -0.91, 0.26], "H261": [-0.36, 0.85, -0.52], "Hf149": [-0.13, -0.27, -2.13], "Ga35": [0.58, -1.49, 1.68], "Zn46": [0.64, 1.81, 0.27], "O81": [-0.89, 1.78, 1.67], "O256": [1.92, 0.08, -1.75], "O62": [-0.79, -2.98, 0.17], "O207": [-2.01, -0.83, -1.53], "O103": [1.78, -0.12, 2.46], "Ga27": [-2.64, 1.06, 1.55], "O108": [-0.95, 1.54, -2.8], "O234": [-0.63, -1.11, 3.0], "O99": [1.42, 2.87, -1.3], "O244": [0.19, -2.27, -2.59], "O186": [2.2, -2.91, -0.64], "O96": [2.08, 2.4, 1.43], "O134": [1.16, -3.23, 2.25], "O183": [0.17, -0.25, -4.12], "Zn43": [-1.46, 3.6, 2.11], "O203": [-2.35, -3.4, 2.51], "O233": [-3.76, -3.0, 0.3], "In38": [-0.63, -4.49, 1.77], "Zn49": [1.58, 4.36, 1.38], "O228": [0.15, 4.68, 2.74], "O98": [0.43, -5.54, 0.06], "Ga40": [1.33, -3.42, 4.13], "In32": [-5.31, -1.48, 1.21], "Zn52": [3.4, 2.7, 2.91], "O215": [2.53, 3.26, 4.47], "O123": [-0.59, -4.32, 4.27], "Ga36": [-3.91, 3.85, 3.29], "O102": [4.81, 3.48, 1.89], "Ga14": [3.4, 0.86, 6.19], "O220": [-4.83, 2.72, 4.41], "O121": [1.7, -0.86, 8.05], "O115": [5.02, 2.05, 6.97], "Ga19": [0.8, -1.36, 10.04]}}, "other_routes_in_r²SCAN": ["Its top lies 0.03 eV over the given one's.", "It came to the given one's energies again."], "run_times": ["r²SCAN relaxation in our DFT code (260 atoms): 227 s on 16 vCPUs (AMD EPYC).", "r²SCAN single point with a search for lower states in our DFT code, 6 runs (259 to 261 atoms): 196 to 738 s each on 32 vCPUs (AMD EPYC, Intel Xeon).", "sketches of the reaction's routes from a model of springs: 7 s on 2 vCPUs (AMD EPYC).", "searches for saddles and their ends with a learned potential, and not DFT (261 atoms): 24 s on one shared H100.", "search of the reaction's routes with the learned potential PET-MAD (261 atoms): 1,317 s on 16 vCPUs (AMD EPYC).", "r²SCAN single point in our DFT code, 3 runs (261 atoms): 101 to 169 s each on 16 vCPUs (Intel Xeon).", "r²SCAN relaxation of a reaction's end in our DFT code, 7 runs (259 to 261 atoms): 194 to 405 s each on 16 vCPUs (AMD EPYC, Intel Xeon).", "r²SCAN elastic band in our DFT code, 3 runs (261 atoms): 870 to 3,614 s each on 32 vCPUs (AMD EPYC, Intel Xeon).", "HSE06 single point with a search for lower states in our DFT code, 6 runs (259 to 261 atoms): 59 to 120 s each on one H200.", "HISS single point with a search for lower states in our DFT code, 6 runs (259 to 261 atoms): 85 to 136 s each on one H200.", "RPBE single point with a search for lower states in our DFT code, 6 runs (259 to 261 atoms): 105 to 335 s each on 32 vCPUs (AMD EPYC, Intel Xeon).", "r²SCAN+rVV10 single point with a search for lower states in our DFT code, 6 runs (259 to 261 atoms): 101 to 1,137 s each on 32 vCPUs (AMD EPYC, Intel Xeon).", "r²SCAN displacements of hydrogen in our DFT code, 3 runs (261 atoms): 446 to 487 s each on 16 vCPUs (AMD EPYC)."]}